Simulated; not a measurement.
{"formula": "Ge", "space_group": "P6_3/mmc", "property": "surface energy and band edges", "of": {"face": "(0 0 0 1)", "termination": "Ge, with Ge at 0.82 Å beneath it as cut", "pattern": "1 of 2 that end so"}, "method": {"name": "r²SCAN on a slab, with HSE06 for the band edges that are marked so", "program": "dft", "known_error": "In our tests on ten faces, ionisation energies were on average 0.4 eV off in HSE06 and 0.8 in r²SCAN, and up to 1.1 and 1.7 too low (MgO), and seven faces' affinities 0.3 and 0.4 eV off on average, and up to 0.9 and 1.2; the surface energy is untested."}, "notes": ["The band edges given are the crystal's own.", "Broken Ge–Ge bonds may be left dangling, and a face that rebonds can have a far lower energy and other band edges.", "The surface stress is rough: in our test on one face of a metal, it went from 0.8 to 1.9 N/m with the mesh and the thickness.", "The cut breaks 7.2 Ge–Ge (2.47 Å) bonds per nm², for the two new faces together.", "The slab is bare and stoichiometric. A learned potential (PET-OMat) chose its cut and starting positions, from which r²SCAN relaxed it, with its middle held. A reconstruction may have been missed."], "caution": "Some of these results are doubtful; see the notes after them.", "structure": {"cell": {"a": 4.004, "c": 13.144}, "sites": [["Ge", "4e", 0, 0, 0.0932], ["Ge", "4f", "1/3", "2/3", 0.1559]], "relaxed_in": "r²SCAN", "starting_structure": "a calculated one from the Materials Project", "slab": {"atoms": 16, "thickness_A": 26.3, "surface_cell": {"a": 4.0, "b": 4.0, "gamma": 120.0}}}, "values": {"surface_energy_J_per_m2": 1.35, "ionisation_energy_eV": 4.71, "electron_affinity_eV": 4.45, "ionisation_energy_hse06_eV": 4.75, "electron_affinity_hse06_eV": 4.18, "work_function_eV": 4.76, "gap_at_face_eV": 0.0, "tensile_surface_stress_averaged_over_directions_N_per_m": -0.6, "outer_atoms_move_out_from_slab_middle_A": {"Ge": -0.03}}, "measured": ["Measured on Ge (diamond, Fd-3m): electron affinity 4.13 eV (298 K).", "Measured on Ge (diamond structure, Fd-3m): electron affinity 4 eV (298 K).", "Measured on Ge (Fd-3m): electron affinity 4.1 eV.", "Measured on Ge (Fd-3m): ionisation energy 4.8 eV (photoelectric threshold).", "Measured on Ge (Fd-3m): ionisation energy 4.8 eV (300 K, photoelectric threshold).", "Measured on Ge (Fd-3m): surface energy 1.06 J/m² ({111} implied).", "Measured on Ge (diamond, Fd-3m): work function 5 eV.", "Measured on Ge (Fd-3m): work function 4.4 eV (clean surface)."], "ground_state": {"method": "r²SCAN", "program": "dft", "energy_above_hull_meV_per_atom": 8, "magnetic_order": "none"}, "notes_on_the_results": {"notes": ["The face has states of its own at the Fermi level. Moments or a larger reconstruction could open a gap and lower the energy.", "HSE06 was run on a mesh that is coarse for a slab with no gap, so its band edges are less sure.", "Another cut of this face gives 1.39 J/m².", "The remaining notes are on the crystal's structure and ground state.", "Another structure of this formula, a measured one (COD 9011999) in space group Fd-3m, lies 7 meV per atom below the crystal.", "In r²SCAN, a gap as narrow as this crystal's is often half the real one, or less."]}, "run_times": {"this_property": ["The learned potential PET-OMat, screening and relaxations of candidate slabs, 4 runs (at most 128 atoms): from 17 s (1 face) to 5.0 min (14 faces) on 16 vCPUs, summing to 7.7 min.", "r²SCAN relaxation in a fixed cell, 7 runs (cell with vacuum): from 23 s (16 atoms, 81 k-points, 3 steps) to 12 min (80 atoms, 6 k-points, 5 steps) on 16 vCPUs (AMD EPYC), summing to 27 min.", "r²SCAN relaxation in a fixed cell, 4 runs (8 atoms, cell with vacuum): from 16 s (81 k-points, 2 steps) to 32 s (36 k-points, 3 steps) on 4 vCPUs, summing to 94 s.", "r²SCAN single point, 7 runs (cell with vacuum): from 10 s (16 atoms, 196 k-points) to 5.8 min (80 atoms, 12 k-points) on 16 vCPUs, summing to 16 min.", "r²SCAN single point, 8 runs: from 6 s (8 atoms, 25 k-points, cell with vacuum) to 96 s (8 atoms, 1,120 k-points) on 4 vCPUs (Intel Xeon), summing to 4.3 min.", "r²SCAN single point with band energies (80 atoms, 12 k-points, bands at 17 k-points, cell with vacuum): 33 min on 16 vCPUs (Intel Xeon).", "r²SCAN single point with band energies, 2 runs (8 atoms, bands at 1 k-point): 3 s (147 k-points) and 5 s (98 k-points) on 4 vCPUs.", "HSE06 single point with band energies, 2 runs (8 atoms, 98 k-points): 27 s (bands at 1 k-point) and 45 s (bands at 3 k-points) on 16 vCPUs.", "HSE06 single point (48 atoms, 4 k-points, cell with vacuum): 25 min on 32 vCPUs (AMD EPYC).", "HSE06 single point, 3 runs (cell with vacuum): from 21 s (8 atoms, 25 k-points) to 52 min (32 atoms, 10 k-points) on 16 vCPUs, summing to 52 min.", "Together these used 51 vCPU-hours.", "These runs were for 4 cuts of its faces together."]}}